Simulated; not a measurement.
{"step": "Rh(MeCp)* + H* → Rh* + MeCpH*", "abbreviations": {"MeCpH": "1-methylcyclopentadiene, C6H8", "MeCp": "methylcyclopentadienyl, C6H7"}, "face": "Rh(100)", "about": "Part of a network of reactions for the thermal atomic layer deposition of Rh on itself. The slab was cut from the crystal at rev-vdW-DF2's lattice (a = 3.811 Å), and is 7.6 Å thick, with its lowest 60% of atoms held. In rev-vdW-DF2 its surface energy is 14% above that of the lowest face that was tried, (111). In rev-vdW-DF2's tests of this slab with Cl, CO and an adatom, a finer k-mesh than the energies' moved an energy of adsorption by up to 0.01 eV (0.6%), a wider cell (where the site was the same) by 0.007 eV (0.4%), and more held layers by 0.02 eV (1.1%), where the percentages are of those energies' mean size.", "method": "Plane-wave PAW DFT in our DFT code. rev-vdW-DF2 made the structures and vibrations, from starts that learned potentials proposed, and r²SCAN+rVV10, optB88-vdW and RPBE are single points on those structures. optB88-vdW is close kin to rev-vdW-DF2, so their agreement shows little, and RPBE has no dispersion, so it binds large fragments too weakly. A star marks what is adsorbed. Each fragment is alone in its cell on a clean face, where a film that grows is crowded and rough. Energies are electronic, with no zero-point energy unless they say so. The slab is Rh80, with its lowest 48 atoms held, in a cell of 1.16 nm² by 25 Å, with a dipole correction. Its k-mesh is 2×2 shifted for structures and 3×3 for energies, which are extrapolated from a Gaussian smearing of 0.2 eV. Each energy had a search for lower electronic states. rev-vdW-DF2's also tested for a magnet, and the other methods have spin only where it found one. Wavenumbers are with the slab held still, so by the reduced mass the stretch of a bond to one of its atoms is too low, by up to about half where that atom is much the lighter. Reactants and products are each at their lowest found, and apart, from runs that aren't among those timed here. Atoms count as bonded within 1.22 times the sum of their covalent radii plus 0.1 Å, and hollows of different stacking aren't told apart.", "search": "The learned potential PET-MAD began 64 scans, and refined the lowest, which it also tried at 24 other places. Another learned potential climbed from 32 copies of the lowest tops. A second search began from a low pose of Rh(MeCp)* that DFT had relaxed. DFT tried 2 of the lowest paths, and a lower one may exist. Moves between sites and conformers are taken to be faster than the step. One calculator jumped between all these structures, which is the likely cause of any warning on its trajectory's energy.", "known_errors": ["Against 15 barriers of small molecules on Ru, Rh, Ir and NiAl, derived from measurements (three are those of functionals that match molecular beams, one of them RPBE), the mean absolute error was 0.41 eV (46% of the mean size) in rev-vdW-DF2, 0.50 (55%) in r²SCAN+rVV10, 0.35 (39%) in optB88-vdW and 0.16 (18%) in RPBE. On average rev-vdW-DF2 put the 7 from the gas 0.56 eV (77%) too low, the 5 splittings on the surface 0.29 eV (31%) too low and the 3 recombinations 0.28 eV (22%) too high. In rev-vdW-DF2, 29 differences between them of over 0.2 eV (0.87 on average) were 58% off, and 86% had the right sign. So rev-vdW-DF2 missed our pass mark (0.2 eV and 25%, with differences under 50% off and 85% right in sign). RPBE met it. Trends between faces are barely tested. No measured case had a halogen, a precursor or a large ligand, or was on Mo or a silicide.", "In all 26 whole reactions that were checked against tabulated enthalpies (of metal halides, carbonyls and RuO₄), all four methods put the way from the gaseous precursor to the film too far uphill, by a mean 1.6 to 1.9 eV a molecule (47% to 57% of the mean size). Their spread doesn't show this error, and how it's shared among the steps is unknown.", "A random 162 steps were searched again on PET-MAD alone, about three times as hard and from another seed. In rev-vdW-DF2 its top was over 0.1 eV lower (about 14% of a typical barrier) in 24, and that much higher in 11. Only 10 of the lower ones were converged saddles that lead to the products, and those were at most 0.5 eV lower.", "As a test of the program alone, VASP made r²SCAN+rVV10 single points on the same structures for 1099 steps of smaller fragments without spin. Its barriers differed from our DFT code's by a mean 0.004 eV (0.6% of their mean size), and by at most 0.03."], "outcome": "The top is a saddle that was converged on DFT's forces, with a negative curvature along its mode. DFT relaxations from its two sides gave the structures before and after it. Those could stop at 0.05 eV/Å, so either may be a shelf and no true minimum. It's the highest point of a path of several stages, not all of which DFT followed.", "top_above_the_reactants_eV": {"r²SCAN+rVV10": 1.56, "optB88-vdW": 1.41, "RPBE": 1.29}, "reaction_energy_eV": {"rev-vdW-DF2": 0.58, "r²SCAN+rVV10": 0.71, "optB88-vdW": 0.5, "RPBE": 0.36, "range": "0.35 eV, 65% of their mean size (0.21 eV without RPBE)", "signs": "agree"}, "rates": {"about": "By transition-state theory, at kT/h over the highest in free energy of the top and the two sides, with no tunnelling, diffusion or count of equivalent paths. Where two fragments meet, a constant is per site, and is to be multiplied by both coverages. The adsorbate's atoms vibrate harmonically on a rigid slab, with imaginary modes and those under 50 cm⁻¹ raised to that, which understates the entropy of what is loosely bound.", "°C": [200, 300, 400], "forward": {"rev-vdW-DF2_zero_point_change_to_the_top_eV": 0.0, "rev-vdW-DF2_prefactor_over_the_top_at_300_°C_per_s": "6.5e+12", "log10_rate_constant_per_s": {"rev-vdW-DF2": [-2.4, 0.3, 2.2], "r²SCAN+rVV10": [-3.8, -0.9, 1.2], "optB88-vdW": [-2.2, 0.4, 2.3], "RPBE": [-1.0, 1.5, 3.2], "range": [2.8, 2.4, 2.0], "range_without_RPBE": [1.6, 1.3, 1.1]}}, "backward": {"rev-vdW-DF2_zero_point_change_to_the_top_eV": -0.14, "rev-vdW-DF2_prefactor_over_the_top_at_300_°C_per_s": "4.5e+12", "log10_rate_constant_per_s": {"rev-vdW-DF2": [5.1, 6.5, 7.5], "r²SCAN+rVV10": [5.1, 6.5, 7.4], "optB88-vdW": [4.4, 5.9, 7.0], "RPBE": [4.2, 5.7, 6.8], "range": [0.9, 0.8, 0.7], "range_without_RPBE": [0.7, 0.6, 0.5]}}}, "in_rev-vdW-DF2": {"apart": {"Rh(MeCp)*": "Rh to 4 Rh; C to 1 Rh (×5)", "H*": "H to 2 Rh", "Rh*": "Rh to 4 Rh", "MeCpH*": "C to 1 Rh (×4); H to 1 Rh"}, "along_the_path": {"before": {"eV_against_the_top_on_the_structures_mesh": -0.92, "parting_Rh1–C7_Å": 2.03, "forming_C7–H15_Å": 2.73, "bonded": "Rh to 4 Rh; C to 1 Rh (×4); H to 2 Rh"}, "top": {"eV_against_the_top_on_the_structures_mesh": 0.0, "parting_Rh1–C7_Å": 2.23, "forming_C7–H15_Å": 1.5, "bonded": "Rh to 4 Rh; C to 1 Rh (×4); H to 1 Rh"}, "after": {"eV_against_the_top_on_the_structures_mesh": -0.34, "parting_Rh1–C7_Å": 2.63, "forming_C7–H15_Å": 1.14, "bonded": "Rh to 4 Rh; C to 1 Rh (×4)"}}, "at_the_top": {"bonds_to_the_slab_Å": {"Rh1–Rh(s)": [2.55, 2.57, 2.59, 2.6], "C6–Rh(s)": [2.25], "C9–Rh(s)": [2.2], "C11–Rh(s)": [2.07], "C13–Rh(s)": [2.25], "H15–Rh(s)": [1.88]}, "own_bonds_Å": {"C2–C6": 1.5, "Rh1–C7": 2.23, "C6–C7": 1.53, "C7–C9": 1.51, "C9–C11": 1.49, "C6–C13": 1.43, "C11–C13": 1.47, "Rh1–H15": 1.69}, "bader_charge_e": -0.12, "bader_charges_e": {"Rh1": 0.07, "C2": 0.03, "C6": -0.06, "C7": -0.12, "C9": -0.1, "C11": -0.09, "C13": -0.1}, "work_function_eV": {"clean": 5.37, "with_it": 4.39}, "d_band_centre_of_the_bonded_atoms_when_clean_eV": -1.69, "largest_move_of_a_slab_atom_Å": 0.23, "wavenumbers_cm-1": "771i 79 104 119 151 153 179 188 193 266 341 352 406 537 574 599 701 732 770 802 830 893 905 921 966 973 1000 1014 1113 1183 1186 1235 1273 1353 1366 1418 1426 1526 2892 2897 2957 3004 3011 3024 3060", "structure_Å": "Rh1 0.00 0.00 1.73; C2 2.38 -3.44 3.07; H3 2.23 -3.34 4.16; H4 3.10 -2.66 2.76; H5 2.84 -4.42 2.87; C6 1.07 -3.29 2.35; C7 0.24 -2.03 2.61; H8 0.34 -1.70 3.66; C9 -1.17 -2.36 2.18; H10 -1.99 -1.91 2.75; C11 -1.23 -3.84 2.04; H12 -2.06 -4.40 2.48; C13 0.14 -4.36 2.14; H14 0.35 -5.40 2.42; H15 1.21 -1.17 1.84; Rh(s) -1.44 -1.45 0.20; Rh(s) -1.41 1.35 0.04; Rh(s) 1.39 -1.34 -0.02; Rh(s) 1.32 1.38 0.01; Rh(s) 1.28 -4.01 0.23; Rh(s) -1.43 -4.08 -0.01"}}, "notes_on_the_results": {"doubts": ["Rh(MeCp)* has a ligand that touches its Rh only by another atom than the usual C, which is 3.08 Å away.", "Rh(MeCp)* has a ring that lies on the slab, and holds its Rh by only one carbon, so it's well on the way to splitting."]}, "run_times": ["a search for a fragment's poses with the learned potential PET-MAD (94 atoms): 738 s on 16 vCPUs (AMD EPYC).", "a search for a step's saddles with the learned potential PET-MAD, 2 runs (95 atoms): 2,320 to 3,633 s each on 16 vCPUs (AMD EPYC, Intel Xeon).", "rev-vdW-DF2 search for a saddle and its ends in our DFT code, with the learned potential PET-MAD choosing the steps, 3 runs (95 atoms): 656 to 5,511 s each on 16 vCPUs (AMD EPYC, Intel Xeon).", "rev-vdW-DF2 relaxation of a slab in our DFT code (80 atoms): 67 s on 16 vCPUs (Intel Xeon).", "rev-vdW-DF2 single point on a slab in our DFT code, with a search for lower electronic states, 3 runs (80 to 95 atoms): 36 to 984 s each on 16 vCPUs (AMD EPYC, Intel Xeon).", "r²SCAN+rVV10 single point on a slab in our DFT code, with a search for lower electronic states, 2 runs (80 to 95 atoms): 157 to 433 s each on 16 vCPUs (AMD EPYC, Intel Xeon).", "optB88-vdW single point on a slab in our DFT code, with a search for lower electronic states, 2 runs (80 to 95 atoms): 58 to 129 s each on 16 vCPUs (AMD EPYC, Intel Xeon).", "RPBE single point on a slab in our DFT code, with a search for lower electronic states, 2 runs (80 to 95 atoms): 61 to 153 s each on 16 vCPUs (Intel Xeon).", "searches for saddles and their ends with a learned potential, and not DFT (95 atoms): 28 s on one shared H100.", "rev-vdW-DF2 force constants of an adsorbate by finite differences in our DFT code, 3 runs (95 atoms): 683 to 1,235 s each on 16 vCPUs (AMD EPYC, Intel Xeon)."]}